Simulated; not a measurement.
{"formula": "Li4VO4F", "space_group": "Cc", "property": "refractive index and optical absorption", "method": {"name": "r²SCAN by independent particles, moved to HSE06's gap, without excitons, local fields, phonons or spin–orbit coupling", "program": "dft", "known_error": "In our tests on 54 crystals with direct gaps over 1.2 eV, it missed the refractive index measured below the gap by 3% on average, while Abbe numbers were about a quarter too high, and absorption near the edge was often only half the measured."}, "notes": ["The onsets share the error of HSE06's gap. In our tests on 35 oxides of early transition metals to which it gave over 4 eV, HSE06's gap was always wider than the measured one, mostly an edge of absorption, by 1.0 eV on average.", "Coordinates of k are in the reciprocal axes of the conventional cell.", "The remaining notes are on the crystal's structure and ground state.", "In a chromate or an alkali metal's vanadate, the gap in r²SCAN can be too wide, as four were by 15 to 23% in our tests."], "caution": "The crystal's structure or ground state is in some doubt; see the notes after the results.", "values": {"refractive_index_at_long_wavelengths": 1.73, "electronic_permittivity": 2.99, "refractive_index_at_589_nm": 1.76, "refractive_index_at_589_nm_by_polarisation": {"at 28° from c": 1.75, "along b": 1.76, "at 28° from a": 1.77}, "birefringence_at_long_wavelengths": 0.022, "birefringence_at_589_nm": 0.024, "abbe_number": 32, "onset_of_direct_absorption_at_1_per_μm_eV": 5.82, "onset_above_band_gap_eV": 0.08, "onset_of_direct_absorption_at_10_per_μm_eV": 5.85, "direct_absorption_at_589_nm_per_μm": 0, "efficiency_of_an_ideal_solar_cell_0.5_μm_thick_by_direct_absorption_percent": 0.0}, "structure": {"cell": {"a": 5.934, "b": 8.447, "c": 8.78, "beta": 90.27}, "sites": [["Li", "4a", 0, 0.1044, 0], ["Li", "4a", -0.0052, 0.3082, 0.5071], ["Li", "4a", 0.2234, 0.1789, 0.7116], ["Li", "4a", 0.3968, 0.1206, 0.3873], ["V", "4a", 0.2065, 0.4139, 0.1941], ["O", "4a", 0.0049, 0.3139, 0.0934], ["O", "4a", 0.114, 0.3949, 0.7127], ["O", "4a", 0.2458, 0.3267, 0.3682], ["O", "4a", 0.4571, 0.4049, 0.0979], ["F", "4a", 0.2726, 0.0834, 0.8988]], "relaxed_in": "r²SCAN", "starting_structure": "a calculated one from the Materials Project"}, "ground_state": {"method": "r²SCAN", "program": "dft", "energy_above_hull_meV_per_atom": 41, "magnetic_order": "none"}, "notes_on_the_results": {"notes": ["Every transition is moved up by 1.29 eV, which makes the least direct gap 5.82 eV, as in HSE06. The band gap in HSE06 is 5.73 eV, and without phonons nothing is absorbed between the two.", "The transition across r²SCAN's least direct gap, at the zone-boundary point k = (0.5, 0.5, 0), is weak: its Kane energy 2|p|²/m is 0.13 eV, as a mean over polarisations. The first transition at that point whose mean Kane energy is 1 eV or more lies 1.78 eV higher. But absorption is strong just above that gap, so the transition across the least direct gap doesn't describe the edge.", "The polarisations' onsets lie close together: their spread, from where one reaches 1 per μm to where all do, is 0.01 eV.", "Up to 13 eV, the mean ε₂, smoothed by 0.1 eV, has peaks of 6.1 at 6.1 eV and 5.1 at 8.3 eV.", "The remaining notes are on the crystal's structure and ground state.", "Learned potentials relaxed some other structures of this formula and put them higher, and DFT didn't calculate them, so one may still be lower."]}, "run_times": {"this_property": ["HSE06 single point with band energies (20 atoms, 30 k-points, bands at 4 k-points): 41 s on 16 vCPUs (Intel Xeon).", "r²SCAN single point with independent-particle optics (20 atoms, 96 k-points, 48-point k-mesh for the optics, 118 bands, k·p interpolation between the k-points): 81 s on 4 vCPUs (Intel Xeon).", "r²SCAN single point with independent-particle optics (20 atoms, 96 k-points, 1 k-point for the optics, 45 empty bands): 57 s on 4 vCPUs (Intel Xeon).", "Together these used 20 vCPU-minutes."]}}